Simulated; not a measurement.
{"formula": "LaTa(PO4)2(SO4)", "space_group": "Cc", "property": "electric field gradients and quadrupole couplings", "method": {"name": "r²SCAN", "program": "dft", "known_error": "In our tests on 74 crystals, 83 quadrupole couplings of various elements lay typically 10% from the measured ones, and within 25% four times in five, though small ones can be far off."}, "notes": ["The gradients are for atoms at rest. Vzz is the tensor's principal value of largest size. A coupling is the size of eQVzz/h, for the isotope's tabulated quadrupole moment Q (Stone, IAEA, INDC(NDS)-0833, 2021). A site's number counts its element's sites in the structure's order.", "Spin–orbit coupling is left out, which can move the gradients at and beside Ta. In our tests it moved some heavy elements' by next to nothing, and Bi's in Bi₂Se₃ by over half.", "The remaining notes are on the crystal's structure and ground state.", "In a wide-gap oxide of Ti, V, Nb, Ta, Mo or W, the gap in r²SCAN is typically 0 to 15% below the measured edge of absorption, by our tests."], "caution": "The crystal's structure or ground state is in some doubt; see the notes after the results.", "structure": {"cell": {"a": 16.023, "b": 9.001, "c": 9.28, "beta": 126.73}, "sites": [["La", "4a", -0.0049, 0.2486, 0.0025], ["Ta", "4a", 0.2204, 0.26, 0.7788], ["P", "4a", 0.1443, 0.4772, 0.4327], ["P", "4a", 0.4701, 0.3444, 0.0876], ["S", "4a", 0.241, 0.0682, 0.1189], ["O", "4a", 0.0643, 0.438, 0.9315], ["O", "4a", 0.0685, 0.2405, 0.6295], ["O", "4a", 0.103, 0.3611, 0.2898], ["O", "4a", 0.1711, 0.1604, 0.1301], ["O", "4a", 0.2174, 0.4113, 0.9232], ["O", "4a", 0.2191, 0.3985, 0.6221], ["O", "4a", 0.218, 0.0929, 0.6235], ["O", "4a", 0.2239, 0.0906, 0.9427], ["O", "4a", 0.3489, 0.0962, 0.2677], ["O", "4a", 0.3718, 0.252, 0.9364], ["O", "4a", 0.4643, 0.5037, 0.5153], ["O", "4a", 0.4729, 0.3467, 0.2514]], "relaxed_in": "r²SCAN", "starting_structure": "a calculated one from the Materials Project"}, "values": {"sites": {"La": {"Vzz_1e21_V_per_m2": 20.8, "asymmetry": 0.47, "Vzz_axis": "at 61° to its shortest bond (to O)", "isotope": "139La", "quadrupole_coupling_size_MHz": 104, "highest_NQR_line_MHz": 21.7}, "Ta": {"Vzz_1e21_V_per_m2": -20.5, "asymmetry": 0.44, "isotope": "181Ta", "quadrupole_coupling_size_MHz": 1568, "highest_NQR_line_MHz": 329}, "P1": {"Vzz_1e21_V_per_m2": -5.65, "asymmetry": 0.42}, "P2": {"Vzz_1e21_V_per_m2": -4.75, "asymmetry": 0.47}, "S": {"Vzz_1e21_V_per_m2": -3.37, "asymmetry": 0.32, "isotope": "33S", "quadrupole_coupling_size_MHz": 5.65, "highest_NQR_line_MHz": 2.88}, "O1": {"Vzz_1e21_V_per_m2": 8.37, "asymmetry": 0.08, "isotope": "17O", "quadrupole_coupling_size_MHz": 5.18, "highest_NQR_line_MHz": 1.55}, "O2": {"Vzz_1e21_V_per_m2": 9.53, "asymmetry": 0.18, "isotope": "17O", "quadrupole_coupling_size_MHz": 5.9, "highest_NQR_line_MHz": 1.76}, "O3": {"Vzz_1e21_V_per_m2": 8.38, "asymmetry": 0.08, "isotope": "17O", "quadrupole_coupling_size_MHz": 5.19, "highest_NQR_line_MHz": 1.55}, "O4": {"Vzz_1e21_V_per_m2": 13.2, "asymmetry": 0.05, "isotope": "17O", "quadrupole_coupling_size_MHz": 8.17, "highest_NQR_line_MHz": 2.45}, "O5": {"Vzz_1e21_V_per_m2": 9.7, "asymmetry": 0.06, "isotope": "17O", "quadrupole_coupling_size_MHz": 6.0, "highest_NQR_line_MHz": 1.8}, "O6": {"Vzz_1e21_V_per_m2": 9.3, "asymmetry": 0.11, "isotope": "17O", "quadrupole_coupling_size_MHz": 5.76, "highest_NQR_line_MHz": 1.72}, "O7": {"Vzz_1e21_V_per_m2": 14.7, "asymmetry": 0.18, "isotope": "17O", "quadrupole_coupling_size_MHz": 9.12, "highest_NQR_line_MHz": 2.72}, "O8": {"Vzz_1e21_V_per_m2": 15.2, "asymmetry": 0.18, "isotope": "17O", "quadrupole_coupling_size_MHz": 9.39, "highest_NQR_line_MHz": 2.8}, "O9": {"Vzz_1e21_V_per_m2": 13.2, "asymmetry": 0.06, "isotope": "17O", "quadrupole_coupling_size_MHz": 8.17, "highest_NQR_line_MHz": 2.45}, "O10": {"Vzz_1e21_V_per_m2": 9.56, "asymmetry": 0.16, "isotope": "17O", "quadrupole_coupling_size_MHz": 5.92, "highest_NQR_line_MHz": 1.77}, "O11": {"Vzz_1e21_V_per_m2": 8.38, "asymmetry": 0.16, "isotope": "17O", "quadrupole_coupling_size_MHz": 5.19, "highest_NQR_line_MHz": 1.55}, "O12": {"Vzz_1e21_V_per_m2": 8.42, "asymmetry": 0.16, "isotope": "17O", "quadrupole_coupling_size_MHz": 5.21, "highest_NQR_line_MHz": 1.56}}}, "ground_state": {"method": "r²SCAN", "program": "dft", "energy_above_hull_meV_per_atom": 65, "magnetic_order": "none"}, "notes_on_the_results": {"notes": ["The remaining notes are on the crystal's structure and ground state.", "The crystal's relaxation moved far from the starting structure."]}, "run_times": {"this_property": ["r²SCAN single point with electric field gradients (34 atoms, 4×4×4 k-mesh): 23 s on 16 vCPUs (AMD EPYC)."]}}